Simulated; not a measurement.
{"formula": "Ba2BiTaO6", "space_group": "R-3", "property": "lattice thermal conductivity", "of": {"temperature_K": 300}, "method": {"name": "the phonons' Boltzmann equation by relaxation times, with three-phonon and isotope scattering, and wave-like tunnelling between branches, on forces from r²SCAN", "program": "The DFT code and phono3py 4.13, with our own scripts for the force constants", "known_error": "In our tests near 300 K, some in PBEsol, crystals that were too anharmonic for this method or had imaginary modes came out at 0.3 to 4 times the measured value."}, "notes": ["The crystal is taken as perfectly ordered, and any mixing of its elements on one kind of site, as in a solid solution, would usually lower the conductivity, and greatly if their masses differ widely.", "Wavevectors q are in the reciprocal axes of the conventional cell.", "The vibrations are calculated without spin–orbit coupling, which can shift them with such heavy atoms.", "The remaining notes are on the crystal's structure and ground state.", "With spin–orbit coupling a gap in r²SCAN is usually too narrow, so it needn't be nearer the real one than the gap without."], "caution": "Some of these results are doubtful; see the notes after them.", "structure": {"cell": {"a": 6.094, "c": 14.717}, "sites": [["Ba", "6c", 0, 0, 0.2511], ["Bi", "3a", 0, 0, 0], ["Ta", "3b", 0, 0, 0.5], ["O", "18f", 0.03, 0.4618, 0.2445]], "relaxed_in": "r²SCAN", "starting_structure": "a calculated one from the Materials Project"}, "values": {"conductivity_W_per_m_K": null}, "ground_state": {"method": "r²SCAN", "program": "dft", "energy_above_hull_meV_per_atom": 10, "magnetic_order": "none"}, "notes_on_the_results": {"notes": ["The conductivity isn't settled, since the fitted force constants give imaginary phonons, among them one of 26i cm⁻¹ at q = (1/7, 0, 1/3) (in the Brillouin zone of R-3), with 60% of its kinetic energy on O, 18% on Ba and 16% on Bi, so the crystal may be unstable at 0 K in this method, though the error from the fit or the k-points can be as large in a soft mode.", "With the imaginary modes simply left out, phono3py gives 1.2 W/(m K) at 300 K, as a mean over directions, with principal values from 1.1 to 1.2. That is by relaxation times and tunnelling, and without four-phonon scattering. It may be far off, and counts as no value. In our test in DFT, five real crystals with modes of up to 110i cm⁻¹ came out at 0.3 to 1.9 times their measured conductivities.", "A separate calculation of its harmonic spectrum, by frozen waves, found no imaginary mode at its own wavevectors.", "The remaining notes are on the crystal's structure and ground state.", "Without spin–orbit coupling, a wide gap in r²SCAN of an oxide of Bi is typically within about 10% of the measured edge of absorption."]}, "run_times": {"this_property": ["Drawing of randomly displaced supercells: 2 s on 4 vCPUs (AMD EPYC).", "r²SCAN single point, 124 runs: from 8 s (30 atoms, 4 k-points) to 31 s (40 atoms, 2×2×2 k-mesh) on 4 vCPUs (AMD EPYC), summing to 40 min.", "r²SCAN single point, 22 runs (50 atoms): from 7 s (2×2×2 k-mesh) to 15 s (9 k-points) on 16 vCPUs (AMD EPYC), summing to 4.0 min.", "r²SCAN DFPT permittivity and Born charges with their ground state (10 atoms, 98 k-points, further k-points of its own for the field's response): 15 s on 16 vCPUs (AMD EPYC).", "phono3py, harmonic phonons, after a fit of force constants to given forces (10 atoms, 1,215 q-points): 43 s on 16 vCPUs (AMD EPYC).", "phono3py, phonon Boltzmann transport by relaxation times with three-phonon scattering, after a fit of force constants to given forces (10 atoms, 1,215 q-points): 3.6 min on 16 vCPUs (Intel Xeon).", "Together these used 5.0 vCPU-hours."]}}